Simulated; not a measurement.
{"step": "IrCl(CO)3* + B* → Ir(CO)3* + BCl*", "covered_by": "B*, 22 in the cell, or 21.3 a nm²", "face": "Ir(111)", "about": "Part of a network of reactions for the thermal atomic layer deposition of Ir on itself. The slab was cut from the crystal at rev-vdW-DF2's lattice (a = 3.859 Å), and is 11.1 Å thick, with its lowest 67% of atoms held. In rev-vdW-DF2's tests of this slab with Cl, CO and an adatom, a finer k-mesh than the energies' moved an energy of adsorption by up to 0.02 eV (1.0%), a wider cell (where the site was the same) by 0.05 eV (2.3%), and more held layers by 0.06 eV (2.9%), where the percentages are of those energies' mean size.", "method": "Plane-wave PAW DFT in our DFT code. rev-vdW-DF2 made the structures and vibrations, from starts that learned potentials proposed, and r²SCAN+rVV10, optB88-vdW and RPBE are single points on those structures. optB88-vdW is close kin to rev-vdW-DF2, so their agreement shows little. RPBE has no dispersion, so it binds large fragments too weakly, to the slab and to each other. A star marks what is adsorbed. Energies are electronic, with no zero-point energy unless they say so. PET-MAD ran with D3 dispersion. The slab is Ir96, with its lowest 64 atoms held, in a cell of 1.03 nm² by 30 Å, with a dipole correction. Its k-mesh is 2×2 shifted for structures and 3×3 shifted for energies, which are extrapolated from a Gaussian smearing of 0.2 eV. Each energy had a search for lower electronic states. rev-vdW-DF2's also tested for a magnet, and the other methods have spin only where it found one. In a bond or a structure the slab's atoms are marked (s) and the layer's (l), and z is from the slab's highest atom under the layer alone. Atoms count as bonded within 1.22 times the sum of their covalent radii plus 0.1 Å, and hollows of different stacking aren't told apart. Wavenumbers are with the slab held still, so by the reduced mass the stretch of a bond to one of its atoms is too low, by up to about half where that atom is much the lighter. The layer is held still too, so the stretch of a heavy atom's bond to one of its light atoms can be several times too low. The layer serves as the surface. Its atoms stay near their places in the lowest arrangement found in which all touch the slab, and none of the slab's moves by over about 1.8 Å. Each energy is taken against that layer alone. Whatever the equation names is added to the whole layer. Whether such a layer would form, or last at a process's temperature, isn't tested here. Each reactant and product is at its lowest found, in a cell of its own with the whole layer.", "the_layer_alone_in_rev-vdW-DF2": {"copies_by_their_bonds": {"B to 3 Ir": 10, "B to 2 Ir": 6, "B to 1 Ir": 5, "B to 7 Ir": 1}, "contacts_of_bonding_length_between_copies": {"B–B": 33}, "copies_under_a_slab_atom": 1, "it_rebuilds_the_face": "It moves atoms of the slab by up to about 1.4 Å."}, "search": "The learned potential PET-MAD began 18 scans and 40 guesses with the bonds half made, and refined the lowest. DFT tried 2 of its lowest paths, and a lower one may exist. Moves between sites are taken to be faster than the step.", "known_errors": ["Against 15 barriers of small molecules on Ru, Rh, Ir and NiAl, derived from measurements (three are those of functionals that match molecular beams, one of them RPBE), the mean absolute error was 0.41 eV (46% of the mean size) in rev-vdW-DF2, 0.50 (55%) in r²SCAN+rVV10, 0.35 (39%) in optB88-vdW and 0.16 (18%) in RPBE. On average rev-vdW-DF2 put the 7 from the gas 0.56 eV (77%) too low, the 5 splittings on the surface 0.29 eV (31%) too low and the 3 recombinations 0.28 eV (22%) too high. In rev-vdW-DF2, 29 differences between them of over 0.2 eV (0.87 on average) were 58% off, and 86% had the right sign. So rev-vdW-DF2 missed our pass mark (0.2 eV and 25%, with differences under 50% off and 85% right in sign). RPBE met it. Trends between faces are barely tested. No measured case had a halogen, a precursor or a large ligand, or was on Mo or a silicide.", "In all 26 whole reactions that were checked against tabulated enthalpies (of metal halides, carbonyls and RuO₄), all four methods put the way from the gaseous precursor to the film too far uphill, by a mean 1.6 to 1.9 eV a molecule (47% to 57% of the mean size). Their spread doesn't show this error, and how it's shared among the steps is unknown.", "That check is of clean faces. Among spectators only two values were checked, water's binding among O on Ru and CO's barrier to burning among O on Rh (with 0.44 of a layer, against the measured 0.5), and the mean absolute error was 0.18 eV (20% of the mean size) in rev-vdW-DF2, 0.33 (37%) in r²SCAN+rVV10, 0.18 (21%) in optB88-vdW and 0.27 (30%) in RPBE. These are too few for a pass.", "A lower arrangement may exist. A fragment that is no step's reactant has seldom had such a start.", "Of 161 random states and tops on covered faces, a search twice as long from another seed found one lower by over 0.1 eV for 29 (18%), by 1.12 eV at most, and only a higher one for 25. It found one for 1 of the 2 that had none.", "In 14 random cases with no spin in the narrower cells, VASP's r²SCAN+rVV10 gave the saddles' heights over their two ends within 0.008 eV of this program's on average (1.0% of their mean size), and 0.04 eV at worst."], "outcome": "The top is a saddle that was converged on DFT's forces, with a negative curvature along its mode. DFT relaxations from its two sides gave the structures before and after it. Those could stop at 0.05 eV/Å, so either may be a shelf and no true minimum.", "top_above_the_reactants_eV": {"covered": {"rev-vdW-DF2": 1.02, "r²SCAN+rVV10": 1.15, "optB88-vdW": 0.85, "RPBE": 0.75, "range": "0.40 eV, 42% of their mean size (0.30 eV without RPBE)"}, "clean": {"rev-vdW-DF2": 0.56, "r²SCAN+rVV10": 0.69, "optB88-vdW": 0.58, "RPBE": 0.55}}, "rise_of_the_top_from_the_clean_face_eV": {"rev-vdW-DF2": 1.75, "r²SCAN+rVV10": 2.26, "optB88-vdW": 1.69, "RPBE": 1.44, "range": "0.82 eV, 46% of their mean size (0.57 eV without RPBE)", "signs": "agree"}, "rates": {"about": "By transition-state theory, at kT/h over the highest in free energy of the top and the two sides, with no tunnelling, diffusion or count of equivalent paths. Where two fragments meet, a constant is per site, and is to be multiplied by both coverages. The adsorbate's atoms vibrate harmonically on a rigid slab, with imaginary modes and those under 50 cm⁻¹ raised to that, which understates the entropy of what is loosely bound. They leave out the layer's own vibrations and the entropy of its arrangements. The products apart have no energy here, so no rise to them is counted.", "°C": [200, 300, 400], "forward": {"rev-vdW-DF2_zero_point_change_to_the_top_eV": -0.07, "rev-vdW-DF2_prefactor_over_the_top_at_300_°C_per_s": "1.4e+14", "log10_rate_constant_per_s": {"rev-vdW-DF2": [3.9, 5.8, 7.2], "r²SCAN+rVV10": [2.5, 4.7, 6.2], "optB88-vdW": [5.8, 7.3, 8.5], "RPBE": [6.8, 8.2, 9.2], "range": [4.3, 3.5, 3.0], "range_without_RPBE": [3.3, 2.6, 2.3]}}}, "in_rev-vdW-DF2": {"apart": {"IrCl(CO)3*": "Ir to 3 B; C to 1 B; O to 1 B", "B*": "B to 4 B and 1 Ir"}, "along_the_path": {"before": {"eV_against_the_top_on_the_structures_mesh": -0.49, "parting_Ir1–Cl8_Å": 2.44, "forming_Cl8–B9_Å": 3.93, "bonded": "Ir to 3 B; B to 3 B and 2 Ir"}, "top": {"eV_against_the_top_on_the_structures_mesh": 0.0, "parting_Ir1–Cl8_Å": 2.68, "forming_Cl8–B9_Å": 2.42, "bonded": "Ir to 3 B; B to 3 B and 1 Ir"}, "after": {"eV_against_the_top_on_the_structures_mesh": -1.16, "parting_Ir1–Cl8_Å": 3.91, "forming_Cl8–B9_Å": 1.79, "bonded": "Ir to 3 B; B to 3 B and 1 Ir"}}, "at_the_top": {"bonds_to_the_slab_Å": {"Ir1–B(l)": [2.25, 2.31, 2.33], "B9–B(l)": [1.66, 1.76, 1.81], "B9–Ir(s)": [2.19]}, "own_bonds_Å": {"Ir1–C2": 1.98, "C2–O3": 1.14, "Ir1–C4": 1.98, "C4–O5": 1.14, "Ir1–C6": 1.87, "C6–O7": 1.15, "Ir1–Cl8": 2.68}, "bader_charge_e": 0.04, "bader_charges_e": {"Ir1": 0.56, "C2": 1.04, "O3": -1.08, "C4": 1.02, "O5": -1.07, "C6": 1.04, "O7": -1.07, "Cl8": -0.45, "B9": 0.05}, "work_function_eV": {"the_layer_alone": 5.32, "with_it": 4.58}, "wavenumbers_cm-1": "197i 43 47 53 66 74 80 95 101 123 137 176 329 337 360 375 387 396 419 457 477 487 516 760 2040 2042 2080", "structure_Å": "Ir1 0.00 0.00 2.60; C2 -1.65 -0.41 3.60; O3 -2.65 -0.50 4.16; C4 1.44 -0.30 3.93; O5 2.31 -0.44 4.65; C6 -0.09 1.86 2.73; O7 -0.16 2.99 2.92; Cl8 -0.28 -2.66 2.49; B9 -2.08 -3.19 0.97; B(l) -1.22 -0.13 0.72; B(l) 0.48 -0.25 0.34; B(l) 1.66 0.61 1.11; Ir(s) -1.79 -3.38 -1.19; B(l) -1.65 -4.88 0.46; B(l) -3.34 -4.41 0.82; B(l) -2.17 -1.64 0.38"}}, "notes": ["The equation's B* is a further atom on the whole layer, which is often bound more weakly than the layer's own, and its coverage isn't the layer's. Handing the same piece to the layer's own atoms is another step, the plain splitting."], "doubts": ["Some of these results are doubtful; see the notes after them."], "notes_on_the_results": {"doubts": ["IrCl(CO)3* moves an atom of the slab or the layer by 0.92 Å, so it doesn't simply lie on the face as that was cut.", "In rev-vdW-DF2 1 of 5 starts of IrCl(CO)3* didn't stay as they were. The lowest of those became Ir(CO)3* + Cl*, 1.00 eV below the given state, which may be short-lived.", "On PET-MAD 22 of 64 starts of IrCl(CO)3* on the clean face broke up, so it may split as it lands. Its state is only the lowest that stayed whole."]}, "run_times": ["a search for a fragment's layers with the learned potential PET-MAD (120 atoms): 2,383 s on 16 vCPUs (AMD EPYC).", "anneals by molecular dynamics, and relaxations with a learned potential, and not DFT (118 atoms): 111 s on one shared H100.", "relaxations with a learned potential, and not DFT (118 atoms): 3 s on one shared H100.", "rev-vdW-DF2 relaxation of a slab in our DFT code, 5 runs (118 atoms): 94 to 162 s each on 16 vCPUs (AMD EPYC).", "rev-vdW-DF2 single point on a slab in our DFT code, with a search for lower electronic states, 4 runs (118 to 127 atoms): 68 to 880 s each on 16 vCPUs (AMD EPYC, Intel Xeon).", "a search for a fragment's poses with the learned potential PET-MAD (126 atoms): 1,959 s on 16 vCPUs (AMD EPYC).", "a search for a step's saddles with the learned potential PET-MAD (127 atoms): 3,073 s on 16 vCPUs (AMD EPYC).", "rev-vdW-DF2 search for a saddle and its ends in our DFT code, with the learned potential PET-MAD choosing the steps (127 atoms): 2,302 s on 16 vCPUs (Intel Xeon).", "r²SCAN+rVV10 single point on a slab in our DFT code, with a search for lower electronic states, 2 runs (118 to 127 atoms): 435 to 458 s each on 16 vCPUs (AMD EPYC, Intel Xeon).", "optB88-vdW single point on a slab in our DFT code, with a search for lower electronic states, 2 runs (118 to 127 atoms): 111 to 145 s each on 16 vCPUs (AMD EPYC, Intel Xeon).", "RPBE single point on a slab in our DFT code, with a search for lower electronic states, 2 runs (118 to 127 atoms): 83 s each on 16 vCPUs (AMD EPYC).", "rev-vdW-DF2 force constants of an adsorbate by finite differences in our DFT code, 2 runs (127 atoms): 636 to 1,304 s each on 16 vCPUs (AMD EPYC, Intel Xeon)."]}